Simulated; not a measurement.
{"formula": "Cu7Ag", "space_group": "Fm-3m", "property": "dilute substitutional solute", "of": {"solute": "Si"}, "method": {"name": "r²SCAN supercell, relaxed in a fixed cell and corrected for its strain", "program": "dft", "known_error": "In pure non-magnetic metals, plain r²SCAN missed 22 measured heats of solution by 0.13 eV on average and up to 0.5, 32 changes of volume by 0.6 Å³ and up to 3.8, with transition metals' the worst, and 18 bindings with a vacancy by 0.07 eV and up to 0.2, and all three heats at saturation were 0.3 to 0.7 eV too high; no compound was checked."}, "notes": ["One atom of Si took the place of one of Ag or Cu in a supercell of 64 atoms that repeats every 10.3 Å, and the atoms were relaxed in the fixed cell. Each of three unlike sites was calculated.", "No site between the atoms was calculated. Each relaxation kept its starting symmetry, so a lower form with less would have been missed. Zero-point motion and the entropy of vibrations are left out.", "An element's sites are numbered in the order in which the structure lists them."], "structure": {"cell": {"a": 7.315}, "sites": [["Cu", "4a", 0, 0, 0], ["Cu", "24d", 0, 0.25, 0.25], ["Ag", "4b", 0.5, 0.5, 0.5]], "relaxed_in": "r²SCAN", "starting_structure": "an ordered model of a disordered alloy, made by putting other elements into a structure from the Materials Project or the Crystallography Open Database and relaxing it with the learned potential PET-OMat"}, "values": {"replaces": "Ag", "heat_of_solution_from_its_element_eV": -0.77, "chemical_potential_of_the_replaced_atom_for_that_heat_from_its_element_eV": 0.0, "heat_of_solution_at_saturation_eV": -0.37, "change_of_volume_Å3_per_solute_atom": -5.9}, "ground_state": {"method": "r²SCAN", "program": "dft", "energy_above_hull_meV_per_atom": 71, "magnetic_order": "none"}, "notes_on_the_results": {"notes": ["Its heat of solution on Ag is −0.77 eV, counted from Si (space group Fd-3m), so dissolving it gives off heat. That is for the growth of the host that favours the solute most, with a chemical potential, counted from the element at 0 K, of 0.00 eV for Ag, in equilibrium with elemental Cu. It would be −0.18 eV on Cu1 and 0.01 eV on Cu2, in the growth that favours each. At saturation the heat on Ag is −0.37 eV, with chemical potentials, counted from the elements at 0 K, of −0.40 eV for Si and 0.00 eV for Ag, in equilibrium with elemental Cu and solid Cu₄Si from our own calculations. That heat depends on how stable solid Cu₄Si really is, for which only a predicted structure was used. With little or no cost even then, it may dissolve far beyond the dilute limit, or form a compound that isn't listed. The host lies 71 meV per atom above its competing phases, which set the chemical potentials. Its own atoms' are on average that much higher, and one element's may be several times that, which would shift the heats.", "Relaxing moves the nearest atoms: 12 Cu by 0.06 Å inwards on average. By the cell's stress and the host's bulk modulus, each atom of Si would shrink the crystal by 5.9 Å³, or 48% of a mean atom's volume. For the fixed cell's strain, 0.01 eV has been taken off its energy there. No moment was put on the solute.", "The remaining notes are on the crystal's structure and ground state.", "Another structure of this formula, one from OQMD in space group Pmmm, lies 20 meV per atom below the crystal."]}, "run_times": {"this_property": ["Choice of a supercell: 3 s on 16 vCPUs (AMD EPYC).", "r²SCAN single point, 3 runs (8 atoms, 12×12×12 k-mesh): 7 to 14 s each on 4 vCPUs (AMD EPYC), summing to 35 s.", "r²SCAN single point, 6 runs (64 atoms): from 27 s (3×3×3 k-mesh, spin-polarised) to 2.3 min (6×6×6 k-mesh) on 16 vCPUs (AMD EPYC), summing to 6.3 min.", "r²SCAN relaxation in a fixed cell, 6 runs (64 atoms, 3×3×3 k-mesh, 4 steps): 21 to 44 s each on 16 vCPUs (AMD EPYC), summing to 3.0 min.", "Together these used 2.5 vCPU-hours.", "Its runs, timed or not, include those on the perfect crystal, but not any shared ones behind its elements' energies and its competing phases."]}}